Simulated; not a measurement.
{"series": "A surface atom desorbs with its end groups (the surface: Si(100)-(2×1), with one Cl on each dimer atom; the site: 1; the atom's end groups: Cl₂; the atom's bonds to the solid: 2; the earlier steps: 1 × Cl₂; what leaves with it: Cl₂)", "what_changes": "the reacting element", "about": "These values are gathered from the members' own records, and the series may have further members that aren't given here. A pair of members is compared in the methods that have both. The methods disagree on it if two put it in opposite orders, each by more than any stated margin, and it's otherwise too close to tell if one is within that margin. Signs are counted likewise. A percentage is null where the mean size is within the margin. Agreement between methods doesn't show that they're right.", "quantities": [{"quantity": "the barrier from the lowest earlier minimum on the surface to the saddle, in eV", "methods_and_checks": ["Plane-wave PAW DFT on slabs in the DFT code, with no zero-point terms. A learned potential proposed the structures, r²SCAN+rVV10 converged them, and any other method is a single point on those. Against seven measured activation energies of eliminations from silanes, halodisilanes and germanes in the gas, r²SCAN+rVV10 with zero-point terms was off by 0.18 eV on average (8%), and missed our mark on the changes between like reactions (0.28 eV off, or about 100% of their mean size). On those molecules ωB97M-V (7%) and CCSD(T) (5%) met our marks. Taking SiF₂, SiCl₂, GeCl₂ or GeBr₂ out of a whole dimer on a perfect (100) terrace needed about twice the energy that their measured desorption temperatures imply (2.1 eV or 93% more, for an assumed prefactor of 10¹⁴ per second), which missed our mark, so a real face probably loses them by another route. RPBE has no dispersion term, so can put a state that dispersion binds, as it does a large adsorbed molecule, far too high. The methods' agreement is therefore also counted without it."], "members": [{"member": "Ge", "note": "Its own record lists a doubt. Its layer is crowded, and the value includes that strain or its relief. ", "r²SCAN+rVV10": 1.1, "HSE06-D3(BJ)": 1.1, "rev-vdW-DF2": 0.94, "RPBE": 0.71}, {"member": "Si", "note": "Its own record lists a doubt. Its layer is crowded, and the value includes that strain or its relief.", "r²SCAN+rVV10": 1.46, "HSE06-D3(BJ)": 1.48, "rev-vdW-DF2": 1.09, "RPBE": 0.53}], "agreement": {"margin": 0.03, "all methods but RPBE": {"on_each_member's_sign": {"agree": 2, "disagree": 0}, "on_each_pair's_order": {"agree": 1, "disagree": 0}}, "all methods": {"on_each_member's_sign": {"agree": 2, "disagree": 0}, "on_each_pair's_order": {"agree": 0, "disagree": 1}}, "HSE06-D3(BJ) against r²SCAN+rVV10": {"on_each_member's_sign": {"agree": 2, "disagree": 0}, "on_each_pair's_order": {"agree": 1, "disagree": 0}, "mean_difference": 0.01, "mean_absolute_difference_as_percent_of_the_mean_size": 0.8, "mean_absolute_difference_in_changes_between_members_as_percent_of_their_mean_size": 5.6}, "rev-vdW-DF2 against r²SCAN+rVV10": {"on_each_member's_sign": {"agree": 2, "disagree": 0}, "on_each_pair's_order": {"agree": 1, "disagree": 0}, "mean_difference": -0.265, "mean_absolute_difference_as_percent_of_the_mean_size": 20.7, "mean_absolute_difference_in_changes_between_members_as_percent_of_their_mean_size": 58.3}, "RPBE against r²SCAN+rVV10": {"on_each_member's_sign": {"agree": 2, "disagree": 0}, "on_each_pair's_order": {"agree": 0, "disagree": 1}, "mean_difference": -0.66, "mean_absolute_difference_as_percent_of_the_mean_size": 51.6, "mean_absolute_difference_in_changes_between_members_as_percent_of_their_mean_size": 150.0}}}, {"quantity": "the largest rise on the whole way from the reactants to the products, any desorption included, in eV", "methods_and_checks": ["Plane-wave PAW DFT on slabs in the DFT code, with no zero-point terms. A learned potential proposed the structures, r²SCAN+rVV10 converged them, and any other method is a single point on those. Against seven measured activation energies of eliminations from silanes, halodisilanes and germanes in the gas, r²SCAN+rVV10 with zero-point terms was off by 0.18 eV on average (8%), and missed our mark on the changes between like reactions (0.28 eV off, or about 100% of their mean size). On those molecules ωB97M-V (7%) and CCSD(T) (5%) met our marks. Taking SiF₂, SiCl₂, GeCl₂ or GeBr₂ out of a whole dimer on a perfect (100) terrace needed about twice the energy that their measured desorption temperatures imply (2.1 eV or 93% more, for an assumed prefactor of 10¹⁴ per second), which missed our mark, so a real face probably loses them by another route. RPBE has no dispersion term, so can put a state that dispersion binds, as it does a large adsorbed molecule, far too high. The methods' agreement is therefore also counted without it."], "members": [{"member": "Ge", "note": "Its own record lists a doubt. Its layer is crowded, and the value includes that strain or its relief. ", "r²SCAN+rVV10": 1.1, "HSE06-D3(BJ)": 1.1, "rev-vdW-DF2": 0.94, "RPBE": 0.71}, {"member": "Si", "note": "Its own record lists a doubt. Its layer is crowded, and the value includes that strain or its relief.", "r²SCAN+rVV10": 1.57, "HSE06-D3(BJ)": 1.76, "rev-vdW-DF2": 1.15, "RPBE": 0.53}], "agreement": {"margin": 0.03, "all methods but RPBE": {"on_each_member's_sign": {"agree": 2, "disagree": 0}, "on_each_pair's_order": {"agree": 1, "disagree": 0}}, "all methods": {"on_each_member's_sign": {"agree": 2, "disagree": 0}, "on_each_pair's_order": {"agree": 0, "disagree": 1}}, "HSE06-D3(BJ) against r²SCAN+rVV10": {"on_each_member's_sign": {"agree": 2, "disagree": 0}, "on_each_pair's_order": {"agree": 1, "disagree": 0}, "mean_difference": 0.095, "mean_absolute_difference_as_percent_of_the_mean_size": 7.1, "mean_absolute_difference_in_changes_between_members_as_percent_of_their_mean_size": 40.4}, "rev-vdW-DF2 against r²SCAN+rVV10": {"on_each_member's_sign": {"agree": 2, "disagree": 0}, "on_each_pair's_order": {"agree": 1, "disagree": 0}, "mean_difference": -0.29, "mean_absolute_difference_as_percent_of_the_mean_size": 21.7, "mean_absolute_difference_in_changes_between_members_as_percent_of_their_mean_size": 55.3}, "RPBE against r²SCAN+rVV10": {"on_each_member's_sign": {"agree": 2, "disagree": 0}, "on_each_pair's_order": {"agree": 0, "disagree": 1}, "mean_difference": -0.715, "mean_absolute_difference_as_percent_of_the_mean_size": 53.6, "mean_absolute_difference_in_changes_between_members_as_percent_of_their_mean_size": 138.3}}}, {"quantity": "the reaction energy, in eV", "methods_and_checks": ["Plane-wave PAW DFT on slabs in the DFT code, with no zero-point terms. A learned potential proposed the structures, r²SCAN+rVV10 converged them, and any other method is a single point on those. Against seven measured activation energies of eliminations from silanes, halodisilanes and germanes in the gas, r²SCAN+rVV10 with zero-point terms was off by 0.18 eV on average (8%), and missed our mark on the changes between like reactions (0.28 eV off, or about 100% of their mean size). On those molecules ωB97M-V (7%) and CCSD(T) (5%) met our marks. Taking SiF₂, SiCl₂, GeCl₂ or GeBr₂ out of a whole dimer on a perfect (100) terrace needed about twice the energy that their measured desorption temperatures imply (2.1 eV or 93% more, for an assumed prefactor of 10¹⁴ per second), which missed our mark, so a real face probably loses them by another route. RPBE has no dispersion term, so can put a state that dispersion binds, as it does a large adsorbed molecule, far too high. The methods' agreement is therefore also counted without it."], "members": [{"member": "Ge", "note": "Its own record lists a doubt. Its layer is crowded, and the value includes that strain or its relief. This value counts from a form of the surface 0.09 eV below the prepared one in r²SCAN+rVV10. ", "r²SCAN+rVV10": 0.89, "HSE06-D3(BJ)": 1.07, "rev-vdW-DF2": 0.48, "RPBE": -1.02}, {"member": "Si", "note": "Its own record lists a doubt. Its layer is crowded, and the value includes that strain or its relief.", "r²SCAN+rVV10": 1.57, "HSE06-D3(BJ)": 1.76, "rev-vdW-DF2": 1.15, "RPBE": -0.36}], "agreement": {"margin": 0.03, "all methods but RPBE": {"on_each_member's_sign": {"agree": 2, "disagree": 0}, "on_each_pair's_order": {"agree": 1, "disagree": 0}}, "all methods": {"on_each_member's_sign": {"agree": 0, "disagree": 2}, "on_each_pair's_order": {"agree": 1, "disagree": 0}}, "HSE06-D3(BJ) against r²SCAN+rVV10": {"on_each_member's_sign": {"agree": 2, "disagree": 0}, "on_each_pair's_order": {"agree": 1, "disagree": 0}, "mean_difference": 0.185, "mean_absolute_difference_as_percent_of_the_mean_size": 15.0, "mean_absolute_difference_in_changes_between_members_as_percent_of_their_mean_size": 1.5}, "rev-vdW-DF2 against r²SCAN+rVV10": {"on_each_member's_sign": {"agree": 2, "disagree": 0}, "on_each_pair's_order": {"agree": 1, "disagree": 0}, "mean_difference": -0.415, "mean_absolute_difference_as_percent_of_the_mean_size": 33.7, "mean_absolute_difference_in_changes_between_members_as_percent_of_their_mean_size": 1.5}, "RPBE against r²SCAN+rVV10": {"on_each_member's_sign": {"agree": 0, "disagree": 2}, "on_each_pair's_order": {"agree": 1, "disagree": 0}, "mean_difference": -1.92, "mean_absolute_difference_as_percent_of_the_mean_size": 156.1, "mean_absolute_difference_in_changes_between_members_as_percent_of_their_mean_size": 2.9}}}]}